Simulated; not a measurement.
{"formula": "La4Ti5O2S12", "space_group": "Amm2", "property": "magnetic ground state among collinear orders", "method": {"name": "r²SCAN", "program": "dft", "known_error": "On insulators without a U in our tests, it told rightly whether a magnet has a net moment or is an antiferromagnet in 124 of 135, missed measured ordered moments by 0.4 μB on average, and gave an order to 9 of 22 that really have none. Its competing phases and elements may have used any of our builds. Put on one zero, their energies agreed within 0.13 meV per atom in nine of ten, but about one magnetic run in fifty ended in another state."}, "notes": ["The moments are spins alone, and a site's is that within a sphere whose radius is about 0.4 of its atom's shortest bond.", "A label such as Ti6 counts that element's sites, in the structure's order."], "caution": "Some of these results are doubtful; see the notes after them.", "structure": {"cell": {"a": 8.514, "b": 14.59, "c": 14.628}, "sites": [["La", "4c", 0.2592, 0, 0], ["La", "4c", 0.2667, 0, 0.4214], ["La", "8f", 0.2643, 0.2082, 0.2155], ["Ti", "2a", 0, 0, 0.2267], ["Ti", "2a", 0, 0, 0.7199], ["Ti", "4d", 0, 0.1804, 0.541], ["Ti", "4e", 0.5, 0.1016, 0.611], ["Ti", "4e", 0.5, 0.1034, 0.8152], ["Ti", "4e", 0.5, 0.2471, 0.962], ["O", "2b", 0.5, 0, 0.5235], ["O", "2b", 0.5, 0, 0.8993], ["O", "4e", 0.5, 0.1889, 0.7114], ["S", "2a", 0, 0, 0.5479], ["S", "2a", 0, 0, 0.8739], ["S", "4c", 0.27, 0, 0.2116], ["S", "4c", 0.318, 0, 0.7103], ["S", "4d", 0, 0.1276, 0.3484], ["S", "4d", 0, 0.1378, 0.087], ["S", "4d", 0, 0.1649, 0.7013], ["S", "4e", 0.5, 0.131, 0.0806], ["S", "4e", 0.5, 0.1312, 0.3448], ["S", "8f", 0.2823, 0.1708, 0.8821], ["S", "8f", 0.2851, 0.1736, 0.5375]], "relaxed_in": "r²SCAN", "starting_structure": "a calculated one from the Alexandria database"}, "values": {"magnetic_order": "ferromagnetic", "kind_of_order_is_decided_in_this_method": true, "net_moment_μB_per_formula_unit": 2.0, "magnetisation_T": 0.051, "site_moments_μB": {"Ti6": 0.03, "Ti4": 0.06, "Ti3": 0.85, "Ti1": 0.69, "Ti2": 0.51, "S7": -0.04, "S2": -0.03}, "list_of_orders": [{"order": "spins opposed in all of the Ti2–Ti3 pairs at 3.64 Å, all of the Ti3–Ti3 pairs at 5.07 Å, all of the Ti1–Ti3 pairs at 5.16 Å, none at 5.34 Å and none of the Ti3–Ti3 pairs at 8.51 Å", "energy_meV_per_magnetic_atom": -2.8}, {"order": "spins opposed in all of the Ti2–Ti3 pairs at 3.64 Å, all of the Ti3–Ti3 pairs at 5.07 Å, none of the Ti1–Ti3 pairs at 5.16 Å, all at 5.34 Å and none of the Ti3–Ti3 pairs at 8.51 Å", "energy_meV_per_magnetic_atom": -1.2}, {"order": "spins opposed in all of the Ti2–Ti3 pairs at 3.64 Å, all of the Ti3–Ti3 pairs at 5.07 Å, all of the Ti1–Ti3 pairs at 5.16 Å, none at 5.34 Å and all of the Ti3–Ti3 pairs at 8.51 Å", "energy_meV_per_magnetic_atom": -0.8}, {"order": "parallel spins", "energy_meV_per_magnetic_atom": 0}]}, "ground_state": {"method": "r²SCAN", "program": "dft", "energy_above_hull_meV_per_atom": 18}, "notes_on_the_results": {"notes": ["By their coarse meshes of k-points, the list's energies can be several meV off.", "The crystal's relaxation moved far from the starting structure.", "The crystal's relaxation began in space group Pm with 46 atoms in the primitive cell, and ended within 0.03 Å of the higher symmetry of space group Amm2.", "The pairs that S bridges at over 140° are Ti–S–Ti at 5.26 to 5.40 Å (149 to 176°).", "This is the lowest state found from 46 collinear starts. The list's distances and energies, per magnetic atom, are from rougher runs with fewer k-points, on one structure from earlier in the search, far from the final one. With the two compared states relaxed and with the full k-points, the best other state lies 2.8 meV per magnetic atom higher. The list leaves out further states, from −0.4 up. The atoms that count as magnetic here are 2/5 of the Ti.", "Without a U, the gap in r²SCAN of a compound with moments on an open d shell can be several times too narrow."]}}